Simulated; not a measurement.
{"formula": "MgV2O6", "space_group": "C2/m", "property": "relaxed structure and ground state", "method": {"name": "rVV10", "program": "VASP 6.6.1", "in_general": "The crystal is relaxed with density functional theory in VASP, a plane-wave PAW code, using rVV10, a nonlocal van der Waals functional, with spin. DFT starts from a learned potential's guess (PET-MAD or PET-OMat) where that lies near the starting structure, and from the starting structure too where the guess goes far. A few collinear magnetic orders are tried wherever a moment survives, and the relaxation keeps the starting symmetry unless such an order lowers it. All this is at 0 K, for perfectly ordered crystals, without zero-point energy, spin–orbit coupling or a Hubbard U. VASP gives the energies, forces and stresses, and our own optimiser moves the atoms and the cell, with the stress corrected for the finite cutoff."}, "structure": {"cell": {"a": 9.472, "b": 3.456, "c": 6.858, "beta": 112.24}, "sites": [["Mg", "2a", 0, 0, 0], ["V", "4i", 0.1925, 0, 0.6592], ["O", "4i", 0.04, 0, 0.7277], ["O", "4i", 0.3123, 0, 0.4399], ["O", "4i", 0.3486, 0, 0.8865]], "relaxed_in": "rVV10", "starting_structure": "a measured one from the Crystallography Open Database", "before_relaxation": {"space_group": "C2/m", "cell": {"a": 9.279, "b": 3.502, "c": 6.731, "beta": 111.77}, "sites": [["Mg", "2a", 0, 0, 0], ["V", "4i", 0.1949, 0, 0.6564], ["O", "4i", 0.0393, 0, 0.7236], ["O", "4i", 0.307, 0, 0.4348], ["O", "4i", 0.3483, 0, 0.8867]]}}, "values": {"volume_Å3_per_atom": 11.54, "density_g_per_cm3": 3.55, "formation_energy_eV_per_atom": -2.636, "band_gap_eV": 2.5, "least_direct_gap_eV": 2.52, "magnetic_order": "none"}, "measured": ["Measured at an unlisted temperature: a = 9.279 Å, b = 3.502 Å, c = 6.731 Å and β = 111.77° (Ng and Calvo, Canadian Journal of Chemistry 50, 3619, 1972; COD 1522587). The relaxed volume is 2.3% larger. In the measured cell, the relaxed fractional coordinates put every atom within 0.05 Å of its measured place."], "notes_on_the_results": {"notes": ["Relaxed MgV₂O₆: space group C2/m, 9 atoms in the primitive cell, 11.54 Å³ per atom, 3.55 g/cm³", "Neighbours: Mg has 6 O (2 at 2.04 and 4 at 2.19 Å) [MgO₆ octahedron, angles 76 to 104°]. V has 5 O (4 at 1.68 to 1.85 and 1 at 2.20 Å) [distorted VO₅ square pyramid; 1 more O at 2.73 Å]. O1 has 1 V at 1.68 Å and 1 Mg at 2.04 Å. O2 has 3 V (2 at 1.85 and 1 at 2.20 Å, the nearest two 138° apart). O3 has 1 V at 1.69 Å and 2 Mg at 2.19 Å. The shortest V–V distance is 3.28 Å, Mg–V 3.43 Å and Mg–Mg 3.46 Å.", "DFT ends in this structure both from the starting structure and from a learned potential's guess.", "Formation energy: −2.636 eV per atom, from hcp Mg (space group P6_3/mmc), bcc V (space group Im-3m) and O₂ molecules.", "Magnetism: no moments survive from a start with parallel spins.", "Band gap (rVV10): 2.50 eV, indirect, from a point near k = (0.47, 0.35, 0.32) to a point near k = (0.6, 0.4, −0.56). At their nearest, the two edges' k-points lie 0.20 Å⁻¹ apart. The least direct gap is 2.52 eV, at a point near k = (0.52, 0.41, −0.58). Here k is in the reciprocal axes of the conventional cell."]}, "run_times": {"this_calculation": ["VASP, rVV10 single point, 3 runs (9 atoms): from 52 s (60 k-points, spin-polarised, light settings) to 90 s (240 k-points) on 16 vCPUs (AMD EPYC), summing to 3.2 min.", "The learned potential PET-OMat, finite-difference Hessian to precondition DFT's relaxation, 3 runs (9 atoms): 9 to 12 s each on 4 vCPUs (AMD EPYC), summing to 31 s.", "VASP, rVV10 relaxation, 3 runs (9 atoms): from 80 s (30 k-points, 4 steps) to 7.8 min (45 k-points, 23 steps) on 16 vCPUs (AMD EPYC), summing to 11 min.", "VASP, rVV10 single point with band energies (9 atoms, 108 k-points, bands at 306 k-points): 2.5 min on 16 vCPUs (AMD EPYC).", "Together these used 4.4 vCPU-hours."]}}